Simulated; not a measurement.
{"formula": "CsRbSn2As2", "space_group": "P3m1", "property": "band gap", "method": {"name": "HSE06, without phonons or spin–orbit coupling, but for the values that name the coupling", "program": "dft", "known_error": "In our tests on 27 semiconductors to which it gave under 1 eV, HSE06 missed the measured gap by 0.2 eV on average."}, "notes": ["The change that spin–orbit coupling makes to the gap is from HSE06 made self-consistent with it.", "In our tests on 16 gaps under 4 eV, HSE06 with the coupling was 0.2 eV narrower than measured on average, and it can be 1 eV narrower in an ionic crystal."], "structure": {"cell": {"a": 4.174, "c": 13.566}, "sites": [["Cs", "1a", 0, 0, 0], ["Rb", "1b", "1/3", "2/3", 0.5004], ["Sn", "1c", "2/3", "1/3", 0.2284], ["Sn", "1c", "2/3", "1/3", 0.7149], ["As", "1a", 0, 0, 0.324], ["As", "1b", "1/3", "2/3", 0.8103]], "relaxed_in": "r²SCAN+rVV10", "starting_structure": "a calculated one from the Open Quantum Materials Database"}, "values": {"band_gap_eV": 0.72, "gap_type": "direct", "valence_top_at": "Γ", "conduction_bottom_at": "Γ", "least_direct_gap_eV": 0.72, "band_gap_with_spin_orbit_eV": 0.66, "gap_type_with_spin_orbit": "indirect", "least_direct_gap_with_spin_orbit_eV": 0.7}, "ground_state": {"method": "r²SCAN+rVV10", "program": "dft", "energy_above_hull_meV_per_atom": 5, "band_gap_eV": 0.56, "band_gap_with_spin_orbit_eV": 0.5, "magnetic_order": "none"}, "run_times": {"this_property": ["HSE06 single point with band energies, 2 runs (6 atoms): 7 s (36 k-points, bands at 1 k-point) and 35 s (98 k-points, bands at 5 k-points) on 16 vCPUs.", "HSE06+SOC single point with band energies (6 atoms, 36 k-points, bands at 1 k-point): 43 s on 16 vCPUs (AMD EPYC).", "Together these used 23 vCPU-minutes."]}}